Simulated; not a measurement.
{"formula": "ScFe6Sn6", "space_group": "P6/mmm", "property": "phonon spectrum", "method": {"name": "harmonic phonons by finite displacements in r²SCAN", "program": "The DFT code for the forces and phonopy 4.13 for the interpolation, with our own scripts for the force constants and sums", "known_error": "In our tests on crystals that r²SCAN makes magnetic metals, the highest optical frequency at Γ, without any longitudinal shift, was typically 4% from the measured one and at worst 19% (12 crystals), but it gave a stable ferromagnet (hcp Co) a large imaginary mode in two programs."}, "notes": ["The force constants are from frozen waves at 4 distinct wavevectors, on a superlattice that is at least 10 Å across.", "The electrons are smeared by 0.15 eV, which weakens any anomaly that comes from the Fermi surface.", "The sums over the modes are given whether or not the crystal survives to each temperature, and leave out anharmonicity, thermal expansion, the electrons' part and the spins' part.", "The k-points can move a metal's low modes far: in our tests a denser mesh raised one by half in one metal, and made a large imaginary one real in another.", "An instability that the Fermi surface causes between the calculated wavevectors could be missed, as could a weak one to a uniform strain.", "The Debye temperature is that of a Debye spectrum with the same mean frequency, and can lie far from the usual one, which rests on the sound waves.", "The dispersion's lines are in the reciprocal axes of the conventional cell, and run from Γ up to the wave that doubles the primitive cell. A point with * is interpolated, which is least sure for the lowest branches, and can make a real mode imaginary.", "The values leave out spin–orbit coupling.", "The remaining notes are on the crystal's structure and ground state.", "r²SCAN puts the magnetic metals Cr, Fe and Co too low in energy beside many of their compounds, so one that has been made can seem unstable, most of all where that element is among its competing phases. r²SCAN puts grey tin, the reference for Sn, about 0.1 eV per atom too far below white tin, the metal (against the real difference in Mehl et al., arXiv:2010.07168). So a metal's formation energy can be about 0.1 eV too high for each Sn atom, as our fit to measured intermetallics also finds, with a wide scatter. That changes its energy above the hull only where elemental Sn is a competing phase.", "r²SCAN can give a metal moments that are too large, or that the real one lacks, and can choose the wrong order."], "structure": {"cell": {"a": 5.367, "c": 8.91}, "sites": [["Sc", "1a", 0, 0, 0], ["Fe", "6i", 0.5, 0, 0.2467], ["Sn", "2c", "1/3", "2/3", 0], ["Sn", "2d", "1/3", "2/3", 0.5], ["Sn", "2e", 0, 0, 0.3311]], "relaxed_in": "r²SCAN", "starting_structure": "a calculated one from the Materials Project"}, "values": {"has_imaginary_modes": false, "highest_frequency_cm-1": 256, "optical_frequencies_at_gamma_cm-1": [69, 69, 83, 86, 86, 102, 102, 115, 132, 132, 150, 151, 151, 152, 152, 155, 161, 161, 167, 191, 192, 196, 196, 196, 204, 206, 208, 208, 209, 209, 220, 220, 232, 250, 250, 256], "frequencies_at_zone_boundary_cm-1": {"A": [39, 39, 49, 49, 87, 87, 98, 98, 102, 102, 108, 120, 133, 136, 141, 141, 142, 142, 154, 154, 159, 159, 196, 196, 200, 200, 206, 207, 207, 209, 209, 210, 224, 232, 236, 236, 240, 240, 249], "M": [57, 73, 88, 92, 98, 100, 107, 107, 109, 112, 114, 125, 127, 130, 132, 136, 147, 148, 153, 161, 163, 179, 181, 181, 187, 194, 195, 202, 204, 204, 209, 209, 212, 219, 224, 231, 234, 248, 250], "L": [76, 87, 88, 90, 98, 100, 100, 106, 110, 113, 115, 115, 129, 135, 137, 142, 144, 145, 154, 157, 170, 177, 178, 180, 187, 187, 192, 197, 198, 201, 207, 208, 209, 231, 237, 237, 238, 242, 246]}, "dispersion_cm-1": {"(ζ, 0, 0)": {"ζ = 0": [0, 0, 0, 69, 69, 83, 86, 86, 102, 102, 115, 132, 132, 150, 151, 151, 152, 152, 155, 161, 161, 167, 191, 192, 196, 197, 197, 204, 207, 208, 208, 209, 209, 220, 220, 232, 250, 250, 256], "ζ = 1/4*": [42, 50, 77, 78, 82, 95, 96, 98, 101, 106, 119, 121, 125, 136, 140, 141, 147, 152, 155, 166, 173, 176, 187, 191, 193, 195, 198, 200, 201, 202, 206, 209, 211, 216, 224, 233, 243, 250, 253], "ζ = 1/2": [57, 73, 88, 92, 98, 100, 107, 107, 109, 112, 114, 125, 127, 130, 132, 136, 147, 148, 153, 161, 163, 179, 181, 181, 187, 194, 195, 202, 204, 204, 209, 209, 212, 219, 224, 231, 234, 248, 250]}, "(ζ, ζ, 0)": {"ζ = 0": [0, 0, 0, 69, 69, 83, 86, 86, 102, 102, 115, 132, 132, 150, 151, 151, 152, 152, 155, 161, 161, 167, 191, 192, 196, 197, 197, 204, 207, 208, 208, 209, 209, 220, 220, 232, 250, 250, 256], "ζ = 1/3*": [56, 71, 93, 98, 98, 102, 102, 105, 105, 121, 121, 122, 126, 126, 127, 127, 146, 157, 165, 167, 173, 183, 183, 185, 185, 192, 194, 194, 198, 201, 201, 208, 218, 218, 226, 226, 242, 242, 248], "ζ = 1/2": [57, 73, 88, 92, 98, 100, 107, 107, 109, 112, 114, 125, 127, 130, 132, 136, 147, 148, 153, 161, 163, 179, 181, 181, 187, 194, 195, 202, 204, 204, 209, 209, 212, 219, 224, 231, 234, 248, 250]}, "(0, 0, ζ)": {"ζ = 0": [0, 0, 0, 69, 69, 83, 86, 86, 102, 102, 115, 132, 132, 150, 151, 151, 152, 152, 155, 161, 161, 167, 191, 192, 196, 197, 197, 204, 207, 208, 208, 209, 209, 220, 220, 232, 250, 250, 256], "ζ = 1/4*": [22, 22, 51, 62, 62, 87, 87, 91, 102, 102, 121, 133, 135, 135, 146, 148, 148, 148, 152, 152, 160, 160, 196, 196, 197, 200, 200, 203, 208, 208, 209, 209, 221, 226, 226, 229, 247, 247, 253], "ζ = 1/2": [39, 39, 49, 49, 87, 87, 98, 98, 102, 102, 108, 120, 133, 136, 141, 141, 142, 142, 154, 154, 159, 159, 196, 196, 200, 200, 206, 207, 207, 209, 209, 210, 224, 232, 236, 236, 240, 240, 249]}}, "density_of_states": {"bin_width_cm-1": 20, "percent_of_modes": [0, 0, 2, 5, 10, 11, 13, 8, 8, 16, 12, 8, 7]}, "mean_frequency_cm-1": 160, "mean_frequency_by_element_cm-1": {"Sc": 170, "Fe": 187, "Sn": 131}, "debye_temperature_of_the_mean_frequency_K": 306, "widest_gap_cm-1": 0, "zero_point_energy_meV_per_atom": 29.7, "vibrational_free_energy_meV_per_atom": {"50 K": 29, "100 K": 26, "200 K": 7, "298 K": -23, "600 K": -158, "1000 K": -397}, "vibrational_entropy_J_per_K_mol_atoms": {"50 K": 3.0, "100 K": 11.0, "200 K": 24.7, "298 K": 33.8, "600 K": 50.8, "1000 K": 63.4}, "isochoric_heat_capacity_J_per_K_mol_atoms": {"50 K": 7.0, "100 K": 16.3, "200 K": 22.2, "298 K": 23.6, "600 K": 24.6, "1000 K": 24.8}, "isochoric_specific_heat_at_298_K_J_per_g_K": 0.281, "mean_on_site_force_constant_N_per_m": {"Sc": 82, "Fe": 121, "Sn": 136}, "rms_displacement_along_one_axis_at_298_K_Å": {"Sc": 0.097, "Fe": 0.075, "Sn": 0.076}, "rms_displacement_along_one_axis_at_0_K_Å": {"Sc": 0.05, "Fe": 0.042, "Sn": 0.035}, "rms_displacement_by_axis_at_298_K_Å": {"Sc": {"c": 0.113, "perpendicular to c": 0.088}, "Fe": {"c": 0.069, "perpendicular to c": 0.078}, "Sn": {"c": 0.072, "perpendicular to c": 0.077}}}, "ground_state": {"method": "r²SCAN", "program": "dft", "energy_above_hull_meV_per_atom": 51, "magnetic_order": "antiferromagnetic"}, "notes_on_the_results": {"notes": ["The zone's boundary is listed only where a wave doubles the cell. The softest mode there has 72% of its kinetic energy on Sn and 28% on Fe, and moves the atoms mostly perpendicular to c. Sn moves furthest.", "The spectrum has no gap wider than 6 cm⁻¹.", "The forces are those of its calculated antiferromagnetic order at 0 K."]}, "run_times": {"this_property": ["r²SCAN single point, 30 runs (spin-polarised): from 27 s (13 atoms, 600 k-points) to 8.3 min (26 atoms, 300 k-points) on 16 vCPUs, summing to 2.0 h.", "phonopy, phonon spectrum and thermal properties from given force constants (13 atoms): 2 s on 4 vCPUs (AMD EPYC).", "phonopy, phonon density of states from given force constants (13 atoms): 2 s on 4 vCPUs (AMD EPYC).", "phonopy, phonon dispersion from given force constants (13 atoms): 2 s on 4 vCPUs (AMD EPYC).", "Together these used 31 vCPU-hours."]}}